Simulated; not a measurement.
{"formula": "Sc5Si2Bi", "space_group": "I4/mcm", "property": "Bader charges", "method": {"name": "r²SCAN, with Bader's analysis of the density", "program": "our DFT code", "known_error": "In our tests on over 100 crystals, our DFT code's and VASP's mean charges of an element differed by 0.01 e in the median, and by about 0.3 e at most, in perchlorates, where our DFT code's match a calculation with all the electrons."}, "notes": ["Sites are numbered by element in the order of the structure's list, and are given only where an element's atoms differ by 0.05 e or more.", "A Bader charge is not an oxidation state: in a salt it's usually smaller, and in an alloy it also counts how the atoms share the space.", "Our own script averages the atoms' charges, and gives any maximum of the density on a bond between two like atoms of a non-metal or metalloid to those atoms.", "Electrons between the atoms, as in an electride, count as an atom's unless the density has a maximum there.", "The values leave out spin–orbit coupling.", "The remaining notes are on the crystal's structure and ground state.", "r²SCAN can give a metal moments that are too large, or that the real one lacks, and can choose the wrong order."], "values": {"mean_charges_e": {"Sc": 1.28, "Si": -2.14, "Bi": -2.13}, "charges_of_unlike_sites_e": {"Sc1": 1.37, "Sc2": 1.26}, "mean_basin_volumes_Å3": {"Sc": 14.1, "Si": 29.1, "Bi": 41.2}}, "structure": {"cell": {"a": 7.235, "c": 12.996}, "sites": [["Sc", "4c", 0, 0, 0], ["Sc", "16l", 0.1611, 0.6611, 0.1387], ["Si", "8h", 0.3634, 0.8634, 0], ["Bi", "4a", 0, 0, 0.25]], "relaxed_in": "r²SCAN", "starting_structure": "a calculated one from the Alexandria database"}, "ground_state": {"method": "r²SCAN", "program": "our DFT code", "energy_above_hull_meV_per_atom": 24, "magnetic_order": "ferromagnetic"}, "run_times": {"this_property": ["Our DFT code, r²SCAN single point with Bader charges (16 atoms, 256 k-points, spin-polarised): 39 s on 16 vCPUs (AMD EPYC)."]}}